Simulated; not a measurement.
{"formula": "CaTiSi2O7", "space_group": "C2", "property": "relaxed structure and formation energy", "method": {"name": "r²SCAN", "program": "dft", "known_error": "On oxides and halides in our tests, it missed measured formation enthalpies by 0.07 eV per atom and volumes by 1% on average. Its competing phases and elements may have used any of our builds. Put on one zero, their energies agreed within 0.13 meV per atom in nine of ten, but about one magnetic run in fifty ended in another state."}, "notes": ["A learned potential took the relaxation's first steps, and DFT finished it. No distortion of lower symmetry was looked for, except any that an order of spins or orbitals brings, so the crystal may be unstable against one.", "The hull is built from a list of measured and predicted phases of these elements, in the same method. Most of those were relaxed by a learned potential and then loosely by DFT, which in a few left the potential's cell as it was.", "In our tests the cohesive energies of 22 transition metals missed by 0.4 eV per atom on average, and a compound carries its elements' errors in proportion.", "A label such as O1 counts that element's sites, in the structure's order.", "The formation energy is relative to fcc Ca, ω-Ti (lower in r²SCAN than its usual form), diamond Si and O₂ molecules.", "Our list of phases has no other structure of this formula, so none was compared.", "In a wide-gap oxide of Ti, V, Nb, Ta, Mo or W, the gap in r²SCAN is typically 0 to 15% below the measured edge of absorption, by our tests."], "structure": {"cell": {"a": 6.72, "b": 8.293, "c": 4.595, "beta": 100.71}, "sites": [["Ca", "2a", 0, 0, 0], ["Ti", "2a", 0, 0.602, 0], ["Si", "4c", 0.2143, 0.2764, 0.4229], ["O", "2b", 0, 0.2046, 0.5], ["O", "4c", 0.1246, 0.7859, 0.2725], ["O", "4c", 0.1714, 0.4449, 0.2384], ["O", "4c", 0.2207, 0.6378, 0.7932]], "relaxed_in": "r²SCAN", "before_relaxation": {"source": "a calculated one from the Alexandria database", "space_group": "C2", "cell": {"a": 6.773, "b": 8.4, "c": 4.647, "beta": 100.86}, "sites": [["Ca", "2a", 0, 0, 0], ["Ti", "2a", 0, 0.6038, 0], ["Si", "4c", 0.2138, 0.2788, 0.4211], ["O", "2b", 0, 0.2075, 0.5], ["O", "4c", 0.1235, 0.7878, 0.2749], ["O", "4c", 0.1703, 0.4474, 0.2382], ["O", "4c", 0.2229, 0.6411, 0.7972]]}}, "values": {"formation_energy_eV_per_atom": -3.212, "energy_above_hull_meV_per_atom": 29, "cohesive_energy_eV_per_atom": 6.48, "band_gap_eV": 3.52, "gap_is_direct": true, "least_direct_gap_eV": 3.52, "density_g_per_cm3": 3.38, "volume_Å3_per_atom": 11.44, "magnetic_order": "none", "dimensions_of_bonding": 3, "is_polar": true, "nearest_neighbours_Å": {"Si–O": 1.6, "Ti–O": 1.93, "Ca–O": 2.24}, "neighbours": {"Ca": "8 O (4 at 2.24 to 2.25 and 4 at 2.68 to 2.86 Å)", "Ti": "6 O (2 at 1.93, 2 at 1.94 and 2 at 2.05 Å) [TiO₆ octahedron, angles 81 to 105°]", "Si": "4 O (1 at 1.60, 2 at 1.63 and 1 at 1.66 Å) [SiO₄ tetrahedron, angles 103 to 116°]", "O1": "2 Si at 1.66 Å (138° apart) and 2 Ca at 2.86 Å", "O2 and O4": "1 Si at 1.60 to 1.63 Å, 1 Ti at 1.93 to 2.05 Å and 1 Ca at 2.24 to 2.25 Å", "O3": "1 Si at 1.63 Å, 1 Ti at 1.94 Å (Si–O–Ti 154°) and 1 Ca at 2.68 Å"}, "shortest_distances_of_other_pairs_Å": {"Si–Si": 3.09, "Ca–Si": 3.17, "Ca–Ti": 3.3, "Ti–Si": 3.3}, "lowest_mixture_of_other_formulas": [{"formula": "CaTiSiO5", "space_group": "P2_1/c", "share_of_atoms": 0.727, "formation_energy_eV_per_atom": -3.323, "structure_is_from": "the Materials Project"}, {"formula": "SiO2", "space_group": "P3_221", "share_of_atoms": 0.273, "formation_energy_eV_per_atom": -3.021, "structure_is_from": "the Materials Project"}], "energy_above_that_mixture_meV_per_atom": 29}, "notes_on_the_results": {"notes": ["Through its 8 O, Ca shares edges with 3 Ti and 2 Si, and corners with 2 Ca and 6 Si. Through its 6 O, Ti shares edges with 3 Ca, and corners with 6 Si. Through its 4 O, Si shares an edge with 1 Ca, and corners with 3 Ca, 3 Ti and 1 Si (Si–O–Si 138°).", "No moments survive from a start with parallel spins.", "The band gap is direct, at Γ."]}, "run_times": {"relaxation_and_ground_state": ["The learned potential PET-MAD, first guess at the structure, which DFT may not use (11 atoms): 9 s on 4 vCPUs (Intel Xeon).", "r²SCAN single point, 2 runs (11 atoms): 13 s (75 k-points, spin-polarised) and 24 s (324 k-points) on 4 vCPUs (AMD EPYC).", "r²SCAN relaxation (11 atoms, 75 k-points, 5 steps): 16 s on 4 vCPUs (AMD EPYC).", "r²SCAN single point with band energies, 2 runs (11 atoms, 75 k-points): 8 s (bands at 5 k-points) and 24 s (bands at 145 k-points) on 4 vCPUs (AMD EPYC).", "Together these used 6.3 vCPU-minutes."]}}